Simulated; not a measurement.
{"formula": "C5H7N3OS2", "space_group": "P-1", "property": "band gap under pressure", "method": {"name": "r²SCAN+rVV10, from cells of slightly less and more volume with the shape and atoms relaxed, at 0 K", "program": "dft", "known_error": "In our tests of r²SCAN on nine mostly stiff crystals without moments, the gap's dE/d ln V was on average 1.0 eV from the measured one and its dE/dP 7 meV per GPa, though a soft crystal's error per GPa can be many times that."}, "notes": ["Its molecules, chains or layers are only weakly bound to one another, so the modulus, and any slope per GPa, is rough.", "The remaining notes are on the crystal's structure and ground state.", "In a crystal of molecules, the gap in r²SCAN+rVV10 was typically 35 to 45% narrower than by G₀W₀ in our tests."], "values": {"gap_slope_with_pressure_meV_per_GPa": -132, "gap_slope_with_log_volume_eV": 1.89, "least_direct_gap_slope_with_log_volume_eV": 1.86, "hydrostatic_bulk_modulus_GPa": 14.4}, "structure": {"cell": {"a": 4.999, "b": 7.795, "c": 9.741, "alpha": 89.07, "beta": 93.09, "gamma": 104.25}, "sites": [["C", "2i", 0.0688, 0.3295, 0.1286], ["C", "2i", 0.1313, 0.8324, 0.1141], ["C", "2i", 0.1553, 0.6681, 0.663], ["C", "2i", 0.2986, 0.2051, 0.5897], ["C", "2i", 0.4357, 0.1987, 0.4577], ["H", "2i", 0.0809, 0.8586, 0.2176], ["H", "2i", 0.0776, 0.1477, 0.574], ["H", "2i", 0.1982, 0.9591, 0.0612], ["H", "2i", 0.2365, 0.5947, 0.4708], ["H", "2i", 0.2924, 0.7599, 0.1193], ["H", "2i", 0.3408, 0.3389, 0.6311], ["H", "2i", 0.3812, 0.1232, 0.6649], ["O", "2i", 0.3402, 0.0923, 0.3655], ["N", "2i", 0.0882, 0.4438, 0.3364], ["N", "2i", 0.2176, 0.4423, 0.217], ["N", "2i", 0.3155, 0.6812, 0.5523], ["S", "2i", 0.1815, 0.3022, 0.9669], ["S", "2i", 0.2494, 0.7885, 0.8127]], "relaxed_in": "r²SCAN+rVV10", "starting_structure": "a measured one from the Crystallography Open Database"}, "ground_state": {"method": "r²SCAN+rVV10", "program": "dft", "energy_above_hull_meV_per_atom": 212, "band_gap_eV": 2.93, "magnetic_order": "none"}, "notes_on_the_results": {"notes": ["With 2% less and more volume (steps of 0.02 in ln V), and the shape and atoms relaxed, the pressure changes by +0.31 and −0.26 GPa, which is a bulk modulus of 14.4 GPa. Each 1% of volume changes a by 0.34%, b by 0.34% and c by 0.36%, and the angles too.", "The r²SCAN+rVV10 gap changes by −38 meV when squeezed and by +38 meV when stretched, so dE/d ln V is 1.89 eV and dE/dP is −131.7 meV per GPa.", "The least direct gap changes by −38 meV when squeezed and by +37 meV when stretched, so its dE/d ln V is 1.86 eV and its dE/dP is −129.5 meV per GPa.", "The remaining notes are on the crystal's structure and ground state.", "Its volume ends 7% smaller than in the measured structure from which it began. The calculation leaves out thermal and zero-point expansion."]}, "run_times": {"this_property": ["r²SCAN+rVV10 relaxation in a fixed cell, 11 runs (36 atoms, 112 k-points): from 15 s (1 step) to 93 s (9 steps) on 16 vCPUs, summing to 8.2 min.", "r²SCAN+rVV10 single point with band energies, 3 runs (36 atoms, 30 k-points, bands at 63 k-points): 12 to 15 s each on 16 vCPUs (Intel Xeon), summing to 39 s.", "Together these used 2.4 vCPU-hours."]}}